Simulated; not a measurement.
{"formula": "NaWBr6", "space_group": "C2/c", "property": "Bader charges", "method": {"name": "r²SCAN+U+rVV10 (U = 3 eV on W), with Bader's analysis of the density", "program": "our DFT code", "known_error": "In our tests on over 100 crystals, our DFT code's and VASP's mean charges of an element differed by 0.01 e in the median, and by about 0.3 e at most, in perchlorates, where our DFT code's match a calculation with all the electrons."}, "notes": ["Sites are numbered by element in the order of the structure's list, and are given only where an element's atoms differ by 0.05 e or more.", "A Bader charge is not an oxidation state: in a salt it's usually smaller, and in an alloy it also counts how the atoms share the space.", "Our own script averages the atoms' charges, and gives any maximum of the density on a bond between two like atoms of a non-metal or metalloid to those atoms.", "The values leave out spin–orbit coupling.", "The remaining notes are on the crystal's structure and ground state.", "The magnetic orders were compared without spin–orbit coupling, which is strong on W, and can change which is lowest.", "r²SCAN+U+rVV10 can choose the wrong magnetic order, or give one to a crystal that really has none."], "caution": "The crystal's structure or ground state is in some doubt; see the notes after the results.", "structure": {"cell": {"a": 9.81, "b": 9.601, "c": 10.211, "beta": 89.49}, "sites": [["Na", "4e", 0, 0.5107, 0.25], ["W", "4c", 0.25, 0.25, 0], ["Br", "8f", 0.0172, 0.1827, 0.0673], ["Br", "8f", 0.181, 0.5038, -0.001], ["Br", "8f", 0.1844, 0.2266, 0.7636]], "relaxed_in": "r²SCAN+U+rVV10 (U = 3 eV on W)", "starting_structure": "a calculated one from the Alexandria database"}, "values": {"mean_charges_e": {"Na": 0.9, "W": 2.01, "Br": -0.48}, "charges_of_unlike_sites_e": {"Br1": -0.42, "Br2": -0.53, "Br3": -0.5}, "mean_basin_volumes_Å3": {"Na": 10.8, "W": 13.3, "Br": 35.8}}, "ground_state": {"method": "r²SCAN+U+rVV10", "program": "our DFT code", "energy_above_hull_meV_per_atom": 25, "magnetic_order": "antiferromagnetic"}, "notes_on_the_results": {"notes": ["The remaining notes are on the crystal's structure and ground state.", "The gap in r²SCAN+U+rVV10 may be too narrow, but a U on Mo or W can also open a gap in a crystal that is really a metal."]}, "run_times": {"this_property": ["Our DFT code, r²SCAN+U+rVV10 single point with Bader charges (16 atoms, 96 k-points, spin-polarised): 93 s on 16 vCPUs (Intel Xeon)."]}}